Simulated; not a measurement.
{"formula": "LaCu0.5Ga0.5O3", "space_group": "R-3c", "property": "random alloy", "of": {"alloy": "LaCu1-xGaxO3", "x": 0.5}, "method": {"name": "r²SCAN on a special quasirandom cell of 80 atoms, at 0 K and without the entropy of mixing; the gap is HSE06's without spin–orbit coupling, from that cell's highest filled level to its lowest empty one", "program": "The DFT code, and icet 4.0 for the arrangement", "known_error": "In our tests on nine magnetic oxides of copper, HSE06's gap was always wider than the measured one, by 1.4 eV on average."}, "notes": ["The gap is that of one small arrangement, whose outermost levels may lie on a few atoms, so it can differ in a larger cell.", "Without a U, r²SCAN's gap in a compound with moments on an open d shell can be several times too narrow, or missing.", "HSE06 can hold up the moments of an open d shell, and open a false gap in a compound that is really a metal, or make a real gap far too wide.", "r²SCAN can choose the wrong magnetic order for an end member, or give one to a crystal that really has none.", "The distances are means over each shared site's 6 nearest atoms in the structure that is given, and leave out any bond that the cell has formed since.", "The formation energy is relative to double hcp La, fcc Cu, α-Ga and O₂ molecules."], "caution": "Some of these results are doubtful; see the notes after them.", "values": {"band_gap_eV": 1.99, "mixing_energy_meV_per_atom": 16.9, "interaction_parameter_eV_per_shared_site": 0.338, "formation_energy_eV_per_atom": -2.599, "net_spin_moment_μB_per_atom": 0.0, "mean_sizes_of_spin_moments_in_atomic_spheres_μB": {"Cu": 0.85, "O": 0.06}, "density_g_per_cm3": 7.19, "volume_Å3_per_atom": 11.7, "volume_above_vegards_law_percent": 0.6, "mean_lengths_of_the_given_structures_bonds_Å": {"Cu–O": 1.97, "Ga–O": 1.97}}, "structure": {"cell": {"a": 5.501, "c": 13.398}, "sites": [["La", "6a", 0, 0, 0.25], [{"Cu": 0.5, "Ga": 0.5}, "6b", 0, 0, 0], ["O", "18e", 0.4507, 0, 0.25]], "relaxed_in": "r²SCAN", "starting_structure": "one between the relaxed LaCuO3 and LaGaO3, both begun in the structure of LaCuO3, which is a measured one from the Crystallography Open Database"}, "ground_state": {"method": "r²SCAN", "program": "dft", "energy_above_hull_meV_per_atom": 17}, "notes_on_the_results": {"notes": ["The cell didn't keep the structure that is given, since the atoms of one kind of site moved 0.19 Å together, so its values are those of a distorted form.", "The cell's spins were started in the antiferromagnetic order that was found for LaCuO3. No other start was tried, so a lower state may exist, and a real alloy's spins may be disordered. The mixing energy is taken from each end member's own lowest state, which for LaGaO3 has no moments.", "The structure is the supercell's average, in LaCuO3's symmetry, and the atoms lie up to 0.34 Å from its sites. A learned potential took the relaxation's first steps, and DFT finished it."]}, "run_times": {"this_property": ["r²SCAN single point, 9 runs: from 8 s (10 atoms, 108 k-points, spin-polarised) to 42 s (20 atoms, 108 k-points, spin-polarised, light settings) on 4 vCPUs (AMD EPYC), summing to 2.2 min.", "r²SCAN single point, 3 runs (20 atoms, 108 k-points, spin-polarised, light settings): 10 to 15 s each on 16 vCPUs (AMD EPYC), summing to 36 s.", "r²SCAN relaxation, 4 runs (10 atoms): from 6 s (196 k-points, spin-polarised, 5 steps) to 10 s (7×7×7 k-mesh, spin-polarised, 5 steps) on 16 vCPUs (AMD EPYC), summing to 30 s.", "r²SCAN single point with band energies, 2 runs (10 atoms, 7×7×7 k-mesh, spin-polarised): 7 s (bands at 25 k-points) and 9 s (bands at 177 k-points) on 16 vCPUs (AMD EPYC).", "The learned potential PET-MAD, first guess at the structure, which DFT may not use (10 atoms): 12 s on 4 vCPUs (AMD EPYC).", "r²SCAN single point, 2 runs (10 atoms): 9 s (80 k-points, spin-polarised) and 9 s (7×7×7 k-mesh) on 4 vCPUs (AMD EPYC).", "r²SCAN single point (80 atoms, 48 k-points, spin-polarised): 3.2 min on 16 vCPUs (AMD EPYC).", "r²SCAN relaxation (10 atoms, 80 k-points, 5 steps): 10 s on 4 vCPUs (AMD EPYC).", "r²SCAN relaxation (80 atoms, 3×3×3 k-mesh, spin-polarised, 5 steps): 4.1 min on 16 vCPUs (AMD EPYC).", "r²SCAN single point with band energies, 2 runs (10 atoms, 80 k-points): 7 s (bands at 15 k-points) and 9 s (bands at 61 k-points) on 4 vCPUs (AMD EPYC).", "r²SCAN single point with band energies, 2 runs (80 atoms, 48 k-points, spin-polarised): 7.5 min (bands at 44 k-points) and 11 min (bands at 119 k-points) on 16 vCPUs (AMD EPYC).", "The learned potential PET-OMat, relaxations of the shaken end members, with the choice of their supercell (80 atoms): 47 s on 4 vCPUs (AMD EPYC).", "icet and the learned potential PET-OMat, search for a special quasirandom structure, and its relaxation to start DFT from (80 atoms): 69 s on 4 vCPUs (AMD EPYC).", "HSE06 single point with band energies (80 atoms, 8 k-points, bands at 2 k-points, spin-polarised): 4.3 min on 32 vCPUs (AMD EPYC).", "Together these used 9.9 vCPU-hours.", "Its runs, timed or not, include those on its pure end members."]}}